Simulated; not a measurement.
{"formula": "Ni3V2O8", "space_group": "Cmce", "property": "relaxed structure and ground state", "method": {"name": "BEEF-vdW", "program": "VASP 6.6.1", "in_general": "The crystal is relaxed with density functional theory in VASP, a plane-wave PAW code, using BEEF-vdW, a nonlocal van der Waals functional that was trained on molecules, solids and surfaces, with spin. DFT starts from a learned potential's guess (PET-MAD or PET-OMat) where that lies near the starting structure, and from the starting structure too where the guess goes far. A few collinear magnetic orders are tried wherever a moment survives, and the relaxation keeps the starting symmetry unless such an order lowers it. All this is at 0 K, for perfectly ordered crystals, without zero-point energy, spin–orbit coupling or a Hubbard U. VASP gives the energies, forces and stresses, and our own optimiser moves the atoms and the cell, with the stress corrected for the finite cutoff."}, "structure": {"cell": {"a": 5.984, "b": 11.549, "c": 8.319}, "sites": [["Ni", "4a", 0, 0, 0], ["Ni", "8e", 0.25, 0.131, 0.25], ["V", "8f", 0, 0.1239, 0.6182], ["O", "8f", 0, -0.0006, 0.2453], ["O", "8f", 0, 0.2484, 0.2289], ["O", "16g", 0.2337, 0.1181, 0.498]], "relaxed_in": "BEEF-vdW", "starting_structure": "a measured one from the Crystallography Open Database", "before_relaxation": {"space_group": "Cmce", "cell": {"a": 5.933, "b": 11.385, "c": 8.239}, "sites": [["Ni", "4a", 0, 0, 0], ["Ni", "8e", 0.25, 0.131, 0.25], ["V", "8f", 0, 0.124, 0.62], ["O", "8f", 0, 0.001, 0.241], ["O", "8f", 0, 0.249, 0.233], ["O", "16g", 0.237, 0.121, 0.495]]}}, "values": {"volume_Å3_per_atom": 11.05, "density_g_per_cm3": 4.69, "formation_energy_eV_per_atom": -1.627, "band_gap_eV": 1.15, "least_direct_gap_eV": 1.17, "magnetic_order": "ferrimagnetic", "net_spin_moment_μB_per_formula_unit": 2.0, "largest_atomic_spin_moment_μB": 1.53}, "measured": ["Measured at an unlisted temperature: a = 5.933 Å, b = 11.385 Å and c = 8.239 Å (Isasi, Journal of Alloys and Compounds 322, 89, 2001; COD 1526438). The relaxed volume is 3.3% larger. In the measured cell, the relaxed fractional coordinates put every atom within 0.05 Å of its measured place."], "notes_on_the_results": {"notes": ["Relaxed Ni₃V₂O₈: space group Cmce, 26 atoms in the primitive cell, 11.05 Å³ per atom, 4.69 g/cm³", "Neighbours: Ni1 has 6 O (2 at 2.04 and 4 at 2.10 Å) [NiO₆ octahedron, angles 81 to 99°]. Ni2 has 6 O (2 at 2.03, 2 at 2.07 and 2 at 2.13 Å) [NiO₆ octahedron, angles 86 to 96°]. V has 4 O (2 at 1.72, 1 at 1.74 and 1 at 1.82 Å) [VO₄ tetrahedron]. O1 has 1 V at 1.82 Å and 3 Ni (1 at 2.04 and 2 at 2.13 Å). O2 has 1 V at 1.74 Å and 2 Ni at 2.03 Å. O3 has 1 V at 1.72 Å and 2 Ni at 2.07 and 2.10 Å. The shortest Ni–Ni distance is 2.98 Å, Ni–V 3.38 Å and V–V 3.47 Å.", "Formation energy: −1.627 eV per atom, from ferromagnetic fcc Ni (space group Fm-3m), bcc V (space group Im-3m) and O₂ molecules.", "Magnetism: undecided, since the lowest states are too close to rank with confidence. One has opposed spins and no net moment, and the results here are for another, which is ferrimagnetic, with a net moment of 2.00 μB per formula unit (μ₀M = 0.162 T). Spins are opposed in half of the Ni1–Ni2 pairs at 2.98 Å and in all of the Ni2–Ni2 pairs at 2.99 Å. The moments within atomic spheres, whose radii are about 0.4 of each atom's shortest bond and so grow with it, are Ni1 1.53; Ni2 ±1.52; V 0.04; O1 0.06; O3 0.07 and 0.00 μB.", "This is the lowest state found from 18 collinear starts. On the structure relaxed from parallel spins, rougher runs with fewer k-points give the states these energies in meV per Ni, by the share of pairs that are opposed: this order (half of Ni1–Ni2 at 2.98 Å, all of Ni2–Ni2 at 2.99 Å, none at 4.98 Å, none of Ni1–Ni1 at 5.13 Å and all of Ni2–Ni2 at 5.15 Å), −4.8; half of Ni1–Ni2 at 2.98 Å, all of Ni2–Ni2 at 2.99 Å, none at 4.98 Å, all of Ni1–Ni1 at 5.13 Å and all of Ni2–Ni2 at 5.15 Å, −4.6; half of Ni1–Ni2 at 2.98 Å, all of Ni2–Ni2 at 2.99 Å, none at 4.98 Å, all of Ni1–Ni1 at 5.13 Å and none of Ni2–Ni2 at 5.15 Å, −3.7; all of Ni1–Ni2 at 2.98 Å, none of Ni2–Ni2 at 2.99 Å, all at 4.98 Å, none of Ni1–Ni1 at 5.13 Å and none of Ni2–Ni2 at 5.15 Å, −1.7; parallel, 0. With each relaxed and with the full k-points, this state lies 5.0 meV per Ni below parallel spins. The list leaves out further states, from −2.3 up.", "Band gap (BEEF-vdW): 1.15 eV, from the top of the valence bands at the zone-boundary point k = (0, 1, 0) in the majority spin to the bottom of the conduction bands at the zone-boundary point k = (0, 0, 0.5) in the other. The least direct gap within one spin is 1.17 eV, at a point near k = (0.02, 0, 0.41). Here k is in the reciprocal axes of the conventional cell."]}, "run_times": {"this_calculation": ["The learned potential PET-OMat, first guess at the structure, which DFT may not use (26 atoms): 10 s on 4 vCPUs (AMD EPYC).", "VASP, BEEF-vdW single point, 25 runs: from 1.8 min (26 atoms, 3×3×3 k-mesh, spin-polarised, light settings) to 28 min (52 atoms, 24 k-points, spin-polarised, light settings) on 32 vCPUs, summing to 3.0 h.", "The learned potential PET-OMat, finite-difference Hessian to precondition DFT's relaxation, 3 runs (26 atoms): 14 to 19 s each on 4 vCPUs (AMD EPYC), summing to 49 s.", "VASP, BEEF-vdW relaxation, 3 runs (26 atoms, spin-polarised): from 14 min (45 k-points, 4 steps) to 20 min (72 k-points, 3 steps) on 32 vCPUs, summing to 51 min.", "VASP, BEEF-vdW single point with band energies (26 atoms, 72 k-points, bands at 101 k-points, spin-polarised): 25 min on 32 vCPUs (Intel Xeon).", "Together these used 135 vCPU-hours."]}}